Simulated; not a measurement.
{"subject": "A step of wet etching: the Zn–S bond of Zn(OH)(H₂O)₂–SH, attacked in water by Br₂, as an oxidant, with 3 further water molecules", "context": "The cluster is a free molecule that stands for one site of ZnS, with no lattice to hold it. A metal starts with at most four neighbours here, fewer than it has in many solids, and so may react far more easily than its film. Its levels include its uptake of water, which is taken to be fast, so they aren't like for like with a nonmetal's. It can take up only the case's own few waters, which it shares with any second metal, so it may still have too few. The etchant is met in bromine water, and HBr with an oxidant. Clusters and etchants are crossed systematically, so this needn't be a workable etch, and one step's rate isn't a film's etch rate.", "cluster_smiles": "[OH][Zn:1](<-[OH2])(<-[OH2])[SH:2]", "etchant_smiles": "[Br:3][Br:4]", "numbered_atoms": "1 is the centre, 2 leaves it, and 3 or an atom like it attacks, and parts from 4. Protons on N, O, S and halogens are free to move, so the names are of the starting forms.", "total_charge": 0, "method": {"search": "A learned potential (OrbMol-v2), with a correction for the solvent that we fitted to DFT, searched at random for the complexes, intermediates and saddles, with protons passing directly or by way of the other molecules. It kept only paths on which the named etchant breaks the named bond, though a water may bind the centre too, and which leave the cluster's other bonds whole. So an attack by another of the molecules, on another bond or on a capping group may be faster. Most of that search ran on a quicker network that we taught to copy the potential, which then refined the lowest. A second search tried more of the waters on each metal, and other ways of sharing them and their protons, at the minima and saddles of the likelier paths, and a third did so again at those that then seemed to decide the barrier. DFT converged those that seemed clearly lower, and ωB97M-V chose among them. B3LYP-D4 binds each of a metal's ligands about 10 kJ/mol more weakly than ωB97M-V. That, and its liking for H₃O⁺, were then allowed for in choosing those forms, the paths and the side wells. All structures are closed shells, so no path by way of radicals, or of the solid's own electrons and holes, was searched.", "structures_and_vibrations": "B3LYP-D4 in PySCF, in a C-PCM continuum of water with SMD's radii (but at least 2 Å for metals), then converged the lowest candidates, followed each saddle downhill to both its ends by relaxations in short steps, and gave the vibrations, by differences of its forces. Its basis is def2-SVP on H to F, and def2-TZVP on heavier atoms without the main groups' f functions, with diffuse functions on N, chalcogens and halogens. Every structure, vibration and energy here is from DFT or beyond. ", "energies": "Final energies are single points by PySCF, in the def2-TZVPD basis with density fitting, in SMD's continuum of water at 25 °C, with SMD18's radii for Br and I and at least 2 Å for each metal. Elements past Kr have def2's scalar-relativistic core potentials, and there is no other relativity, no spin–orbit coupling and no counterpoise correction. The second continuum is C-PCM, with 1.2 times the van der Waals radii (1.32 Å for H, and at least 2.4 Å for metals) and no surface tensions. The values in a vacuum are on the same structures. There most ions with two or more negative charges don't bind their last electrons, which only the basis holds in. CCSD(T) is a composite estimate of its basis limit in a vacuum, with ωB97M-V's solvation energy added: Hartree–Fock in quadruple zeta, MP2's correlation extrapolated from triple and quadruple zeta (both by PySCF), and Psi4's DLPNO-CCSD(T) less its local MP2 in triple zeta, with its normal cut-offs, but for a tight one on pairs and looser ones on triples. The bases are jun-cc-pV(n+d)Z for H, B to F and Al to Cl, cc-pwCVnZ for the d block, and aug-cc-pwCVnZ less its highest diffuse shell for the heavier p block, with core potentials from Cu on. The d block's outer cores and the heavier p block's d shells are correlated, and other cores are frozen. On 14 small reactions of ours, the local approximation was 0.014 eV (0.6% of their mean size) from canonical CCSD(T) on average, and at most 0.04 eV (3%), and bound every complex a little too weakly.", "charges_and_bond_orders": "Charges, Wiberg's bond orders (both in intrinsic atomic orbitals) and frontier levels are ωB97M-V's in SMD. Atoms are numbered by their lines in that point's own structure, and angles are in degrees.", "free_energies": "A free energy adds to each method's energy the zero-point and thermal terms of a rigid rotor and harmonic oscillator, with Grimme's free-rotor entropy for soft modes, at 1 mol/L. Each state is the lowest arrangement that was found for it, with no symmetry number or entropy of conformers, so values are for one bond. Changes of conformer and of hydrogen bonds, the moves of protons away from an intermediate's centre or within the reactants' and products' complexes, and a metal's uptake of water are all taken to be fast.", "barriers_and_rates": "The barrier is the largest rise in free energy along the path, from the separate reactants, their complex, or any intermediate that is reached before that rise's top. B3LYP-D4, with estimated thermal terms, judges which minima off the path are so reached. But where such a minimum seemed deep enough to raise the barrier, and its way in lay within about 30 kJ/mol of that top, ωB97M-V at 25 °C settles it for all methods. Every method's barrier is along the path that is lowest by ωB97M-V, which needn't be its own lowest. Rates are Eyring's, with no tunnelling or recrossing. The continuum is that of pure water at 25 °C at every temperature, which is a rough stand-in for a hot or concentrated bath, and its own entropy is counted in the energy. Bringing molecules together costs a gas's entropy here, so a barrier from the separate reactants probably grows too fast with temperature, by roughly 15 kJ/mol in 100 K, and these rates give no reliable activation energy."}, "known_errors": "These calculations missed their check against measurements, in every method. On 31 measured rates of molecules in water, ωB97M-V's barriers are 13 kJ/mol (17%) off on average, which is over a hundredfold in rate. It orders 49 of 53 clearly different pairs of molecules' rates rightly, but its differences are about as far off as the measured ones are large. Against 19 etch rates of Si, Ge and their compounds, each taken as one site's barrier, it's 27 kJ/mol (30%) off, and orders only 16 of 21 clear pairs rightly, so it doesn't predict selectivities. Its 22 activation energies are 30 kJ/mol (51%) too low on average. No molecule tested an oxidation, fluoride's attack on Si, or any bond of Si or Ge but Si–O, and nothing tested HfO₂, ZrO₂, a low-k film or any III–V compound but AlN. For metals, ωB97M-V's barriers are 15 kJ/mol (29%) too low on average for eight exchanges on dissolved Al and Ga. Against nine etch rates of metals' oxides they are 44 (54%) too low, and order only 8 of 14 clear pairs rightly. The products' complex is the lowest oxidised form that was found, which may lie further steps beyond the last saddle. In our own tests, three new searches in place of the one, with an earlier and less thorough way of following them up, moved 102 barriers by 4 kJ/mol (6%) on average, 13 of them by over 10, and by at most 26. Converging and vibrating the structures again in a triple-zeta basis on every atom moved 21 smaller cases' barriers by 1.2 kJ/mol (1.4%) on average, and by at most 4. The forces leave out the grid's response. Adding it, on a finer grid, moved 34 structures' free energies by 0.3 kJ/mol on average (0.4% of a typical barrier), and by at most 3.", "separate_reactants": {"about": "The zero of every level is the cluster alone at 1 mol/L, and the etchant together with its waters at 1 mol/L, each in the continuum. Its metal has taken up no more water there, so the other levels include any that it then binds.", "cluster": {"centre": "Zn2", "centre's_charge": 1.46, "centre's_neighbours": [{"atoms": "Zn2–S5", "group": "SH, which leaves", "length_ang": 2.273, "bond_order": 0.38, "charge": -0.83, "hydrogen_bonds_accepted": 0}, {"atoms": "Zn2–O1", "group": "OH", "length_ang": 1.907, "bond_order": 0.23, "charge": -1.22, "hydrogen_bonds_accepted": 0, "angle_from_the_leaving_atom": 132}, {"atoms": "Zn2–O3", "group": "OH₂", "length_ang": 2.135, "bond_order": 0.09, "charge": -0.81, "hydrogen_bonds_accepted": 0, "angle_from_the_leaving_atom": 114}, {"atoms": "Zn2–O4", "group": "OH₂", "length_ang": 2.138, "bond_order": 0.09, "charge": -0.81, "hydrogen_bonds_accepted": 0, "angle_from_the_leaving_atom": 108}], "highest_filled_eV": -8.79, "lowest_empty_eV": 0.65}, "etchant_with_its_waters": {"molecules": "Br₂ + 3 H₂O", "highest_filled_eV": -10.141}}, "mechanism": "oxidation in several steps", "lowest_path_found": [{"point": "the reactants' complex", "molecules": "ZnH₆SO₃ + Br₂ + 3 H₂O", "free_energy_at_25_C_kJ_per_mol": {"ωB97M-V": 10.6, "PBE0-D3(BJ)": -2.2, "r²SCAN-D4": -2.9, "LC-ωPBE-D3(BJ)": 7.7, "ωB97M-V in C-PCM": -3.8}, "energy_without_thermal_terms_by_ωB97M-V_kJ_per_mol": -67.4, "centre": "Zn2", "centre's_charge": 1.47, "centre's_neighbours": [{"atoms": "Zn2–S5", "group": "SH, which leaves", "length_ang": 2.279, "bond_order": 0.37, "charge": -0.84, "hydrogen_bonds_accepted": 0}, {"atoms": "Zn2–O1", "group": "OH", "length_ang": 1.927, "bond_order": 0.21, "charge": -1.11, "hydrogen_bonds_accepted": 1, "angle_from_the_leaving_atom": 127}, {"atoms": "Zn2–O3", "group": "OH₂", "length_ang": 2.077, "bond_order": 0.11, "charge": -0.85, "hydrogen_bonds_accepted": 0, "angle_from_the_leaving_atom": 113}, {"atoms": "Zn2–O4", "group": "OH₂", "length_ang": 2.132, "bond_order": 0.1, "charge": -0.81, "hydrogen_bonds_accepted": 0, "angle_from_the_leaving_atom": 108}]}, {"point": "saddle 1", "what": "Between the two ends of its descents, S5–Br6 forms.", "unstable_mode_per_cm": "81i", "that_mode_mostly_changes": ["S5–Br6"], "free_energy_at_25_C_kJ_per_mol": {"ωB97M-V": 14.8, "PBE0-D3(BJ)": 4.4, "r²SCAN-D4": 4.3, "LC-ωPBE-D3(BJ)": 12.1, "ωB97M-V in C-PCM": -1.7}, "energy_without_thermal_terms_by_ωB97M-V_kJ_per_mol": -59.4, "centre": "Zn2", "centre's_charge": 1.47, "centre's_neighbours": [{"atoms": "Zn2–S5", "group": "SH, which leaves", "length_ang": 2.287, "bond_order": 0.36, "charge": -0.83, "hydrogen_bonds_accepted": 0}, {"atoms": "Zn2–O1", "group": "OH", "length_ang": 1.93, "bond_order": 0.21, "charge": -1.11, "hydrogen_bonds_accepted": 1, "angle_from_the_leaving_atom": 128}, {"atoms": "Zn2–O3", "group": "OH₂", "length_ang": 2.087, "bond_order": 0.1, "charge": -0.84, "hydrogen_bonds_accepted": 0, "angle_from_the_leaving_atom": 108}, {"atoms": "Zn2–O4", "group": "OH₂", "length_ang": 2.083, "bond_order": 0.11, "charge": -0.84, "hydrogen_bonds_accepted": 0, "angle_from_the_leaving_atom": 110}], "other_changing_bonds": [{"atoms": "S5–Br6", "length_ang": 3.691, "bond_order": 0}]}, {"point": "intermediate 1", "what": "an intermediate with the bond whole, and no new group other than water on the metal", "molecules": "ZnH₆SO₃Br₂ + 3 H₂O", "free_energy_at_25_C_kJ_per_mol": {"ωB97M-V": -19.2, "PBE0-D3(BJ)": -57.4, "r²SCAN-D4": -66.9, "LC-ωPBE-D3(BJ)": -17.8, "ωB97M-V in C-PCM": -35.9}, "energy_without_thermal_terms_by_ωB97M-V_kJ_per_mol": -98.7, "centre": "Zn2", "centre's_charge": 1.51, "centre's_neighbours": [{"atoms": "Zn2–S5", "group": "SH(Br), which leaves", "length_ang": 2.376, "bond_order": 0.25, "charge": -0.38, "hydrogen_bonds_accepted": 0}, {"atoms": "Zn2–O1", "group": "OH", "length_ang": 1.913, "bond_order": 0.23, "charge": -1.1, "hydrogen_bonds_accepted": 1, "angle_from_the_leaving_atom": 120}, {"atoms": "Zn2–O3", "group": "OH₂", "length_ang": 2.036, "bond_order": 0.13, "charge": -0.85, "hydrogen_bonds_accepted": 0, "angle_from_the_leaving_atom": 110}, {"atoms": "Zn2–O4", "group": "OH₂", "length_ang": 2.045, "bond_order": 0.13, "charge": -0.85, "hydrogen_bonds_accepted": 0, "angle_from_the_leaving_atom": 104}], "imaginary_modes_counted_as_real_per_cm": ["23i"]}, {"point": "saddle 2", "what": "Between the two ends of its descents, Br6–Br7 breaks, H14 moves from S5 to O8 and H17 moves from O8 to O1.", "unstable_mode_per_cm": "758i", "that_mode_mostly_changes": ["O8–H14", "S5–H14"], "free_energy_at_25_C_kJ_per_mol": {"ωB97M-V": -20.8, "PBE0-D3(BJ)": -50.3, "r²SCAN-D4": -57.7, "LC-ωPBE-D3(BJ)": -24.2, "ωB97M-V in C-PCM": -36.6}, "energy_without_thermal_terms_by_ωB97M-V_kJ_per_mol": -95.5, "note": "By ωB97M-V, with the thermal terms, it lies under a neighbouring minimum, and so is no barrier from that side.", "centre": "Zn2", "centre's_charge": 1.51, "centre's_neighbours": [{"atoms": "Zn2–S5", "group": "SH(Br), which leaves", "length_ang": 2.392, "bond_order": 0.25, "charge": -0.39, "hydrogen_bonds_accepted": 0}, {"atoms": "Zn2–O1", "group": "OH", "length_ang": 1.93, "bond_order": 0.22, "charge": -1.09, "hydrogen_bonds_accepted": 1, "angle_from_the_leaving_atom": 106}, {"atoms": "Zn2–O3", "group": "OH₂", "length_ang": 2.013, "bond_order": 0.15, "charge": -0.86, "hydrogen_bonds_accepted": 0, "angle_from_the_leaving_atom": 117}, {"atoms": "Zn2–O4", "group": "OH₂", "length_ang": 2.057, "bond_order": 0.12, "charge": -0.83, "hydrogen_bonds_accepted": 0, "angle_from_the_leaving_atom": 110}], "other_changing_bonds": [{"atoms": "O1–H17", "length_ang": 1.518, "bond_order": 0.21}, {"atoms": "S5–H14", "length_ang": 1.532, "bond_order": 0.64}, {"atoms": "Br6–Br7", "length_ang": 2.98, "bond_order": 0.12}, {"atoms": "O8–H14", "length_ang": 1.378, "bond_order": 0.3}, {"atoms": "O8–H17", "length_ang": 1.038, "bond_order": 0.64}]}, {"point": "intermediate 2", "what": "an intermediate with the bond whole, and no new group other than water on the metal, after the oxidant has split", "molecules": "ZnH₆SO₃Br⁺ + Br⁻ + 3 H₂O", "free_energy_at_25_C_kJ_per_mol": {"ωB97M-V": -140.4, "PBE0-D3(BJ)": -150.4, "r²SCAN-D4": -140.6, "LC-ωPBE-D3(BJ)": -142.3, "ωB97M-V in C-PCM": -151.0}, "energy_without_thermal_terms_by_ωB97M-V_kJ_per_mol": -231.3, "centre": "Zn2", "centre's_charge": 1.49, "centre's_neighbours": [{"atoms": "Zn2–S5", "group": "S(Br), which leaves", "length_ang": 2.285, "bond_order": 0.36, "charge": -0.6, "hydrogen_bonds_accepted": 0}, {"atoms": "Zn2–O1", "group": "OH₂", "length_ang": 2.018, "bond_order": 0.14, "charge": -0.86, "hydrogen_bonds_accepted": 0, "angle_from_the_leaving_atom": 116}, {"atoms": "Zn2–O3", "group": "OH₂", "length_ang": 2.044, "bond_order": 0.12, "charge": -0.83, "hydrogen_bonds_accepted": 0, "angle_from_the_leaving_atom": 116}, {"atoms": "Zn2–O4", "group": "OH₂", "length_ang": 2.03, "bond_order": 0.13, "charge": -0.85, "hydrogen_bonds_accepted": 0, "angle_from_the_leaving_atom": 118}]}, {"point": "saddle 3", "what": "Between the two ends of its descents, Zn2–Br7 forms.", "unstable_mode_per_cm": "29i", "that_mode_mostly_changes": ["Zn2–Br7"], "free_energy_at_25_C_kJ_per_mol": {"ωB97M-V": -134.6, "PBE0-D3(BJ)": -142.4, "r²SCAN-D4": -137.6, "LC-ωPBE-D3(BJ)": -130.1, "ωB97M-V in C-PCM": -150.3}, "energy_without_thermal_terms_by_ωB97M-V_kJ_per_mol": -221.2, "centre": "Zn2", "centre's_charge": 1.48, "centre's_neighbours": [{"atoms": "Zn2–S5", "group": "S(Br), which leaves", "length_ang": 2.275, "bond_order": 0.36, "charge": -0.58, "hydrogen_bonds_accepted": 0}, {"atoms": "Zn2–O1", "group": "OH₂", "length_ang": 2.023, "bond_order": 0.14, "charge": -0.86, "hydrogen_bonds_accepted": 0, "angle_from_the_leaving_atom": 119}, {"atoms": "Zn2–O3", "group": "OH₂", "length_ang": 2.038, "bond_order": 0.13, "charge": -0.85, "hydrogen_bonds_accepted": 0, "angle_from_the_leaving_atom": 122}, {"atoms": "Zn2–O4", "group": "OH₂", "length_ang": 2.106, "bond_order": 0.1, "charge": -0.81, "hydrogen_bonds_accepted": 0, "angle_from_the_leaving_atom": 116}, {"atoms": "Zn2–Br7", "group": "Br", "length_ang": 3.174, "bond_order": 0.04, "charge": -0.79, "hydrogen_bonds_accepted": 1, "angle_from_the_leaving_atom": 70}], "other_imaginary_modes_counted_as_real_per_cm": ["10i"]}, {"point": "intermediate 3", "what": "an intermediate with the bond whole, and a new group other than water on the metal, after the oxidant has split", "molecules": "ZnH₄SO₂Br₂ + 4 H₂O", "free_energy_at_25_C_kJ_per_mol": {"ωB97M-V": -164.2, "PBE0-D3(BJ)": -171.6, "r²SCAN-D4": -162.2, "LC-ωPBE-D3(BJ)": -164.3, "ωB97M-V in C-PCM": -175.2}, "energy_without_thermal_terms_by_ωB97M-V_kJ_per_mol": -256.6, "centre": "Zn2", "centre's_charge": 1.43, "centre's_neighbours": [{"atoms": "Zn2–S5", "group": "S(Br), which leaves", "length_ang": 2.307, "bond_order": 0.31, "charge": -0.61, "hydrogen_bonds_accepted": 0}, {"atoms": "Zn2–O1", "group": "OH₂", "length_ang": 2.058, "bond_order": 0.12, "charge": -0.85, "hydrogen_bonds_accepted": 0, "angle_from_the_leaving_atom": 113}, {"atoms": "Zn2–O4", "group": "OH₂", "length_ang": 2.057, "bond_order": 0.12, "charge": -0.85, "hydrogen_bonds_accepted": 0, "angle_from_the_leaving_atom": 114}, {"atoms": "Zn2–Br7", "group": "Br", "length_ang": 2.427, "bond_order": 0.25, "charge": -0.78, "hydrogen_bonds_accepted": 1, "angle_from_the_leaving_atom": 115}], "imaginary_modes_counted_as_real_per_cm": ["20i"]}, {"point": "saddle 4", "what": "Between the two ends of its descents, Zn2–S5 breaks.", "unstable_mode_per_cm": "80i", "that_mode_mostly_changes": ["Zn2–S5"], "free_energy_at_25_C_kJ_per_mol": {"ωB97M-V": -114.3, "PBE0-D3(BJ)": -120.8, "r²SCAN-D4": -111.2, "LC-ωPBE-D3(BJ)": -111.1, "ωB97M-V in C-PCM": -128.7}, "energy_without_thermal_terms_by_ωB97M-V_kJ_per_mol": -209.7, "centre": "Zn2", "centre's_charge": 1.48, "centre's_neighbours": [{"atoms": "Zn2–S5", "group": "S(Br), which leaves", "length_ang": 3.023, "bond_order": 0.06, "charge": -0.63, "hydrogen_bonds_accepted": 2}, {"atoms": "Zn2–O1", "group": "OH₂", "length_ang": 2.047, "bond_order": 0.14, "charge": -0.84, "hydrogen_bonds_accepted": 0, "angle_from_the_leaving_atom": 75}, {"atoms": "Zn2–O3", "group": "OH₂", "length_ang": 2.049, "bond_order": 0.13, "charge": -0.84, "hydrogen_bonds_accepted": 0, "angle_from_the_leaving_atom": 74}, {"atoms": "Zn2–O4", "group": "OH₂", "length_ang": 2.059, "bond_order": 0.12, "charge": -0.85, "hydrogen_bonds_accepted": 0, "angle_from_the_leaving_atom": 165}, {"atoms": "Zn2–Br7", "group": "Br", "length_ang": 2.389, "bond_order": 0.31, "charge": -0.78, "hydrogen_bonds_accepted": 0, "angle_from_the_leaving_atom": 87}]}, {"point": "the products' complex", "molecules": "ZnH₈O₄Br⁺ + SBr⁻ + 2 H₂O", "free_energy_at_25_C_kJ_per_mol": {"ωB97M-V": -126.3, "PBE0-D3(BJ)": -127.8, "r²SCAN-D4": -122.6, "LC-ωPBE-D3(BJ)": -120.7, "ωB97M-V in C-PCM": -142.3}, "energy_without_thermal_terms_by_ωB97M-V_kJ_per_mol": -220.6, "centre": "Zn2", "centre's_charge": 1.5, "centre's_neighbours": [{"atoms": "Zn2–S5", "group": "S(Br), which leaves", "length_ang": 4.206, "bond_order": 0, "charge": -0.57, "hydrogen_bonds_accepted": 2}, {"atoms": "Zn2–O1", "group": "OH₂", "length_ang": 2.065, "bond_order": 0.12, "charge": -0.83, "hydrogen_bonds_accepted": 0}, {"atoms": "Zn2–O3", "group": "OH₂", "length_ang": 2.058, "bond_order": 0.13, "charge": -0.85, "hydrogen_bonds_accepted": 0}, {"atoms": "Zn2–O4", "group": "OH₂", "length_ang": 2.188, "bond_order": 0.09, "charge": -0.82, "hydrogen_bonds_accepted": 0}, {"atoms": "Zn2–Br7", "group": "Br", "length_ang": 2.418, "bond_order": 0.3, "charge": -0.79, "hydrogen_bonds_accepted": 0}, {"atoms": "Zn2–O8", "group": "OH₂", "length_ang": 2.171, "bond_order": 0.1, "charge": -0.83, "hydrogen_bonds_accepted": 0}], "imaginary_modes_counted_as_real_per_cm": ["12i"]}], "barrier": {"at_25_C_kJ_per_mol": {"ωB97M-V": 50.0, "PBE0-D3(BJ)": 50.8, "r²SCAN-D4": 51.0, "LC-ωPBE-D3(BJ)": 53.1, "ωB97M-V in C-PCM": 46.5}, "range_over_the_methods_kJ_per_mol": 6.6, "that_range_as_percent_of_ωB97M-V's_barrier": 13, "by_ωB97M-V_it_runs": "from intermediate 3 to saddle 4", "its_parts_by_ωB97M-V_kJ_per_mol": {"energy_in_a_vacuum": 102.8, "the_continuum": -55.9, "zero_point_energy": -0.1, "thermal_enthalpy": -3.3, "minus_T_times_entropy": 6.5}, "the_same_rise_by_the_structures'_B3LYP-D4_kJ_per_mol": 51.8}, "rates": [{"celsius": 25, "barrier_by_ωB97M-V_kJ_per_mol": 50.0, "log10_of_the_rate_per_second_with_1_mol_per_L_of_etchant": {"ωB97M-V": 4.0, "PBE0-D3(BJ)": 3.9, "r²SCAN-D4": 3.9, "LC-ωPBE-D3(BJ)": 3.5, "ωB97M-V in C-PCM": 4.6}}, {"celsius": 80, "barrier_by_ωB97M-V_kJ_per_mol": 51.2, "log10_of_the_rate_per_second_with_1_mol_per_L_of_etchant": {"ωB97M-V": 5.3, "PBE0-D3(BJ)": 5.2, "r²SCAN-D4": 5.1, "LC-ωPBE-D3(BJ)": 4.8, "ωB97M-V in C-PCM": 5.8}}], "net_reaction": {"about": "That bond's reaction with the neutral reagent, between separate molecules in the continuum with no explicit water, each at 1 mol/L but for water, which is pure. The path's own products may differ from these, as by taking up water. Against eight measured equilibria, ωB97M-V's net reactions are 28 kJ/mol (109%) too favourable for the four in which HF replaces a borate's OH, and 6 (47%) off on average for the rest.", "smiles": "BrBr + [OH][Zn](<-[OH2])(<-[OH2])[SH] >> SBr + [OH][Zn](<-[OH2])(<-[OH2])[Br]", "free_energy_at_25_C_kJ_per_mol": {"ωB97M-V": -99.7, "PBE0-D3(BJ)": -97.5, "r²SCAN-D4": -97.4, "LC-ωPBE-D3(BJ)": -99.6, "CCSD(T)": -95.5, "ωB97M-V in C-PCM": -99.3}, "energy_without_thermal_terms_by_ωB97M-V_kJ_per_mol": -99.6}, "starts_in_the_search": 8388, "doubts": ["Some of these results are doubtful; see the notes after them."], "series": ["Zn(OH)(H₂O)₂ bound to a chalcogen, in which what changes is the group that leaves", "Zn(OH)(H₂O)₂–SH with each etchant"], "structures_ang": {"the separate cluster": ["O 1.222 1.195 1.432", "Zn 0.555 -0.050 0.150", "O -1.248 -0.610 1.148", "O -0.659 1.051 -1.223", "S 1.553 -1.743 -0.993", "H 2.184 1.270 1.370", "H -1.761 -1.293 0.685", "H -1.098 -0.965 2.040", "H -1.018 1.875 -0.853", "H -0.192 1.317 -2.032", "H 0.461 -2.047 -1.723"], "the reactants' complex": ["O 1.259 2.011 -1.062", "Zn 1.319 0.094 -1.255", "O 1.832 -0.508 0.665", "O -0.696 -0.590 -1.125", "S 2.366 -1.100 -2.889", "Br -0.777 -3.079 -0.392", "Br -0.826 -5.355 0.283", "O -1.903 0.760 0.765", "O -0.104 -0.376 2.481", "O -0.705 3.062 0.279", "H 1.361 2.451 -1.917", "H 1.108 -0.493 1.359", "H 2.226 -1.393 0.704", "H -1.170 -0.522 -1.970", "H -1.247 -0.086 -0.446", "H 1.857 -2.288 -2.504", "H -2.868 0.830 0.828", "H -1.544 1.689 0.636", "H -0.392 -1.252 2.778", "H -0.861 -0.014 1.960", "H -0.318 3.476 1.065", "H 0.081 2.682 -0.244"], "saddle 1": ["O 1.449 1.871 -1.003", "Zn 1.107 -0.009 -1.265", "O 1.343 -0.796 0.653", "O -0.962 -0.233 -1.358", "S 2.128 -1.424 -2.744", "Br 1.099 -3.699 -0.026", "Br 0.502 -5.966 0.298", "O -2.017 1.177 0.648", "O -0.695 -0.514 2.328", "O -0.324 3.196 0.361", "H 1.668 2.313 -1.835", "H 2.165 -0.581 1.118", "H 0.596 -0.695 1.313", "H -1.442 0.258 -0.632", "H -1.265 -1.153 -1.307", "H 1.010 -2.114 -3.042", "H -2.942 1.466 0.658", "H -1.451 2.003 0.599", "H -1.175 -1.352 2.418", "H -1.294 0.075 1.807", "H 0.107 3.467 1.185", "H 0.392 2.709 -0.174"], "intermediate 1": ["O 1.842 0.924 -0.736", "Zn 1.013 -0.743 -0.292", "O 0.415 -0.552 1.646", "O -0.724 -1.046 -1.328", "S 2.199 -2.781 -0.579", "Br 0.555 -4.384 0.341", "Br -1.223 -6.133 1.327", "O -1.880 1.262 -1.842", "O -0.736 1.789 1.965", "O -0.028 2.694 -0.486", "H 2.251 0.895 -1.613", "H -0.037 0.333 1.821", "H -0.192 -1.238 1.965", "H -1.220 -0.189 -1.521", "H -1.361 -1.637 -0.898", "H 2.930 -2.674 0.553", "H -2.742 1.362 -1.411", "H -1.275 1.893 -1.372", "H -0.333 2.315 2.673", "H -0.489 2.249 1.121", "H 0.763 2.069 -0.636", "H 0.271 3.590 -0.698"], "saddle 2": ["O -1.882 -1.446 1.093", "Zn -0.761 0.079 0.713", "O 1.210 -0.299 0.560", "O -0.506 1.386 2.282", "S -1.792 1.197 -1.133", "Br -0.355 0.345 -2.744", "Br 1.638 -0.842 -4.613", "O -3.392 -1.199 -0.925", "O 2.076 2.032 1.762", "O 2.549 -1.418 -1.451", "H -1.371 -2.263 1.183", "H 1.651 -0.698 -0.244", "H 1.748 0.469 0.858", "H -2.749 0.001 -1.137", "H 0.398 1.787 2.220", "H 2.579 -2.382 -1.347", "H -2.859 -1.447 -0.069", "H -4.306 -1.022 -0.649", "H 2.741 2.047 2.469", "H 2.252 2.823 1.228", "H -1.136 2.123 2.328", "H 2.268 -1.274 -2.384"], "intermediate 2": ["O -1.263 0.226 -0.558", "Zn -0.563 1.004 1.168", "O 0.864 -0.337 1.755", "O 0.694 2.462 0.526", "S -2.129 1.549 2.740", "Br -3.312 2.988 1.451", "Br 0.851 -3.226 0.287", "O -2.308 -2.153 0.076", "O 2.408 1.416 -1.164", "O 0.883 -0.741 -1.901", "H -0.520 -0.053 -1.153", "H 0.839 -1.235 1.328", "H 0.933 -0.496 2.710", "H -1.446 -2.624 0.130", "H 1.376 2.109 -0.129", "H 0.841 -1.020 -2.830", "H -1.758 -0.620 -0.368", "H -2.802 -2.613 -0.621", "H 3.214 1.122 -0.712", "H 1.956 0.589 -1.457", "H 0.264 3.220 0.099", "H 0.979 -1.569 -1.375"], "saddle 3": ["O 0.987 -0.838 0.003", "Zn 0.570 0.959 -0.828", "O -1.381 1.445 -0.496", "O 1.166 1.979 0.915", "S 1.637 1.555 -2.747", "Br 3.484 2.688 -1.930", "Br -1.030 -0.116 -3.349", "O -2.245 0.589 1.847", "O 0.393 -2.685 -1.847", "O -0.336 -1.352 2.332", "H 0.510 -1.045 0.845", "H -1.872 1.016 -1.223", "H -1.760 1.100 0.369", "H -3.125 0.184 1.830", "H 1.055 2.943 0.887", "H -0.661 -2.265 2.399", "H 0.819 -1.596 -0.621", "H -1.626 -0.140 2.089", "H -0.045 -2.035 -2.443", "H 1.164 -3.001 -2.344", "H 2.086 1.832 1.189", "H 0.209 -1.219 3.125"], "intermediate 3": ["O 0.475 1.282 -0.868", "Zn 1.213 -0.582 -1.332", "O -0.366 0.053 2.112", "O 0.244 -1.665 0.124", "S 3.512 -0.718 -1.208", "Br 3.808 -0.750 1.038", "Br 0.255 -1.192 -3.477", "O -2.202 -1.746 -1.135", "O -2.058 0.787 -0.028", "O 1.650 1.949 1.507", "H 0.920 1.628 -0.056", "H 2.539 1.561 1.571", "H -1.089 0.408 1.553", "H -1.890 -1.740 -2.060", "H -0.661 -1.865 -0.213", "H 1.732 2.854 1.846", "H 0.088 -1.090 0.926", "H -0.483 1.198 -0.619", "H -2.924 -2.393 -1.102", "H -2.279 -0.079 -0.441", "H 0.336 0.735 2.047", "H -2.820 1.366 -0.182"], "saddle 4": ["O 1.124 -1.359 -0.780", "Zn 0.905 0.510 -1.585", "O -0.981 1.282 -1.368", "O 1.780 1.613 -0.083", "S -0.910 -1.278 -3.213", "Br -2.485 -2.282 -1.899", "Br 2.056 1.013 -3.616", "O -2.112 0.543 0.987", "O 1.849 0.385 2.255", "O -0.174 -1.308 1.552", "H 0.588 -1.859 -1.434", "H -1.432 0.706 -2.027", "H -1.401 1.065 -0.493", "H -3.018 0.224 0.840", "H 1.825 1.170 0.819", "H -0.491 -2.101 2.010", "H 0.641 -1.437 0.091", "H -2.195 1.241 1.658", "H 1.591 0.958 2.994", "H 1.114 -0.267 2.159", "H 2.683 1.906 -0.283", "H -0.958 -0.723 1.417"], "the products' complex": ["O 1.537 -0.908 0.251", "Zn 1.144 0.810 -0.827", "O -0.886 1.107 -0.989", "O 1.046 1.795 1.125", "S -1.964 -1.187 -2.838", "Br -1.725 -2.693 -1.153", "Br 2.836 2.288 -1.718", "O 1.083 -0.484 -2.570", "O -1.496 0.934 1.658", "O -0.253 -1.440 2.233", "H 1.559 -1.693 -0.318", "H -1.335 0.425 -1.565", "H -1.310 1.053 -0.099", "H 1.423 -0.044 -3.365", "H 1.180 2.754 1.060", "H 0.152 -1.493 3.114", "H 0.894 -1.118 0.978", "H 0.147 -0.756 -2.793", "H -1.217 0.041 1.970", "H -2.233 1.214 2.221", "H 0.144 1.675 1.505", "H -0.725 -2.281 2.121"]}, "notes_on_the_results": {"doubts": ["For saddle 3: the surface is so flat that the vibrations don't confirm it as a saddle."]}, "run_times": ["search by a learned potential (OrbMol-v2) plus a model of solvation, 6 runs (11 to 22 atoms): 79 to 1,504 s each on 16 vCPUs (AMD EPYC, Intel Xeon).", "convergence of saddles, with the descents to their ends, by B3LYP-D4 in C-PCM water, in PySCF, 4 runs (22 atoms): 705 to 936 s each on 8 vCPUs (AMD EPYC).", "relaxation of the lowest candidates by B3LYP-D4 in C-PCM water, in PySCF, 6 runs (22 atoms): 504 to 635 s each on 8 vCPUs (AMD EPYC).", "vibrations by B3LYP-D4 in C-PCM water, in PySCF, 10 runs (22 atoms): 862 to 1,934 s each on 16 vCPUs (AMD EPYC, Intel Xeon).", "def2-TZVPD single points in PySCF, in four functionals in SMD water, and in ωB97M-V also in C-PCM and a vacuum, 15 runs (2 to 22 atoms): 29 to 2,131 s each on 4 vCPUs (AMD EPYC, Intel Xeon).", "relaxation of the lowest candidates by B3LYP-D4 in C-PCM water, in PySCF, 6 runs (2 to 11 atoms): 15 to 268 s each on 4 vCPUs (AMD EPYC, Intel Xeon).", "vibrations by B3LYP-D4 in C-PCM water, in PySCF, 5 runs (2 to 11 atoms): 10 to 271 s each on 4 vCPUs (AMD EPYC).", "search by a learned potential (OrbMol-v2) plus a model of solvation, 3 runs (2 to 10 atoms): 14 to 236 s each on 4 vCPUs (AMD EPYC, Intel Xeon)."]}